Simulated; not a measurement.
{"formula": "K2SnBr6", "space_group": "P4/mnc", "property": "phonon spectrum", "method": {"name": "harmonic phonons by finite displacements in r²SCAN+rVV10", "program": "Our DFT code for the forces and phonopy 4.13 for the interpolation, with our own scripts for the force constants and sums", "known_error": "In our tests of r²SCAN, 11 of 136 crystals with a measured structure had an imaginary mode, and in 7 crystals whose lowest mode was at 20i to 73i cm⁻¹, VASP's lay within 9 cm⁻¹ of it."}, "notes": ["The force constants are from frozen waves at 6 distinct wavevectors, on a superlattice that is at least 14 Å across.", "The LO–TO splitting is from Born charges and ε∞ found by perturbation theory in our DFT code with r²SCAN.", "The optical frequencies at Γ are without the shift of the longitudinal modes.", "The zone's boundary is listed only where a wave doubles the cell.", "The dispersion's lines are in the reciprocal axes of the conventional cell, and run from Γ up to the wave that doubles the primitive cell. A point with * is interpolated, which is least sure for the lowest branches, and can make a real mode imaginary. At ζ = 0 the longitudinal modes have their shift for that direction.", "A negative frequency is an imaginary one.", "The values leave out spin–orbit coupling.", "The remaining notes are on the crystal's structure and ground state.", "The gap of a halide in r²SCAN+rVV10 is typically 25 to 35% too narrow, by our tests."], "caution": "Some of these results are doubtful; see the notes after them.", "structure": {"cell": {"a": 7.227, "c": 10.944}, "sites": [["K", "4d", 0, 0.5, 0.25], ["Sn", "2a", 0, 0, 0], ["Br", "4e", 0, 0, 0.2406], ["Br", "8h", 0.1988, 0.3016, 0]], "relaxed_in": "r²SCAN+rVV10", "starting_structure": "a calculated one from the Open Quantum Materials Database"}, "values": {"has_imaginary_modes": true, "most_imaginary_frequency_cm-1": -19, "most_imaginary_at": "Γ", "highest_frequency_cm-1": 236, "optical_frequencies_at_gamma_cm-1": [-19, -19, 31, 31, 41, 41, 42, 44, 44, 49, 54, 57, 57, 58, 69, 69, 73, 73, 78, 78, 79, 82, 87, 87, 90, 98, 98, 107, 107, 111, 111, 112, 112, 113, 113, 114, 117, 117, 120, 145, 147, 147, 168, 182, 186, 209, 212, 217, 217, 217, 217], "highest_longitudinal_frequency_at_gamma_cm-1": 236, "frequencies_at_zone_boundary_cm-1": {"Z": [17, 17, 17, 17, 30, 30, 30, 30, 37, 37, 48, 48, 48, 48, 49, 49, 60, 60, 71, 71, 71, 71, 82, 82, 82, 82, 97, 97, 102, 102, 106, 106, 106, 106, 112, 112, 115, 115, 115, 115, 128, 128, 147, 147, 156, 156, 184, 184, 217, 217, 217, 217, 222, 222], "M": [23, 23, 37, 37, 38, 38, 39, 39, 44, 44, 46, 46, 52, 52, 53, 53, 67, 67, 70, 70, 78, 78, 81, 81, 92, 92, 96, 96, 96, 96, 106, 106, 107, 107, 110, 110, 110, 110, 116, 116, 117, 117, 145, 145, 169, 169, 182, 182, 211, 211, 221, 221, 221, 221], "X": [24, 24, 26, 26, 33, 33, 38, 38, 42, 42, 46, 46, 50, 50, 52, 52, 65, 65, 71, 71, 76, 76, 82, 82, 85, 85, 95, 95, 101, 101, 105, 105, 107, 107, 108, 108, 114, 114, 117, 117, 120, 120, 152, 152, 155, 155, 183, 183, 210, 210, 212, 212, 232, 232], "R": [25, 25, 26, 26, 28, 28, 35, 35, 44, 44, 45, 45, 54, 54, 54, 54, 60, 60, 73, 73, 78, 78, 83, 83, 91, 91, 91, 91, 95, 95, 104, 104, 108, 108, 111, 111, 114, 114, 114, 114, 124, 124, 152, 152, 155, 155, 183, 183, 206, 206, 212, 212, 236, 236], "A": [28, 28, 28, 28, 37, 37, 44, 44, 45, 45, 47, 47, 47, 47, 52, 52, 72, 72, 72, 72, 75, 75, 87, 87, 90, 90, 90, 90, 102, 102, 102, 102, 105, 105, 105, 105, 116, 116, 116, 116, 117, 117, 151, 151, 160, 160, 182, 182, 214, 214, 221, 221, 221, 221]}, "dispersion_cm-1": {"(ζ, 0, 0)": {"ζ = 0": [-19, -19, 0, 0, 0, 31, 32, 41, 41, 42, 44, 49, 52, 54, 57, 57, 58, 69, 72, 73, 74, 78, 78, 79, 82, 87, 90, 93, 98, 98, 107, 107, 111, 111, 112, 113, 113, 113, 114, 117, 120, 126, 145, 147, 147, 168, 182, 186, 209, 212, 217, 217, 217, 236], "ζ = 1/4*": [-6, 7, 14, 18, 29, 32, 36, 38, 39, 44, 48, 49, 50, 52, 54, 54, 57, 69, 72, 73, 74, 75, 81, 82, 83, 88, 90, 96, 98, 102, 106, 106, 108, 109, 110, 111, 114, 115, 115, 116, 119, 124, 146, 151, 151, 161, 182, 185, 209, 211, 214, 214, 224, 236], "ζ = 1/2": [24, 24, 26, 26, 33, 33, 38, 38, 42, 42, 46, 46, 50, 50, 52, 52, 65, 65, 71, 71, 76, 76, 82, 82, 85, 85, 95, 95, 101, 101, 105, 105, 107, 107, 108, 108, 114, 114, 117, 117, 120, 120, 152, 152, 155, 155, 183, 183, 210, 210, 212, 212, 232, 232]}, "(ζ, ζ, 0)": {"ζ = 0": [-19, -19, 0, 0, 0, 31, 32, 41, 41, 42, 44, 49, 52, 54, 57, 57, 58, 69, 72, 73, 74, 78, 78, 79, 82, 87, 90, 93, 98, 98, 107, 107, 111, 111, 112, 113, 113, 113, 114, 117, 120, 126, 145, 147, 147, 168, 182, 186, 209, 212, 217, 217, 217, 236], "ζ = 1/4*": [12, 20, 25, 25, 34, 34, 38, 39, 40, 45, 47, 48, 48, 49, 52, 56, 60, 69, 71, 72, 74, 76, 80, 84, 85, 89, 92, 93, 100, 103, 105, 106, 106, 109, 110, 110, 112, 116, 116, 118, 119, 120, 145, 151, 158, 160, 182, 184, 210, 211, 219, 219, 221, 229], "ζ = 1/2": [23, 23, 37, 37, 38, 38, 39, 39, 44, 44, 46, 46, 52, 52, 53, 53, 67, 67, 70, 70, 78, 78, 81, 81, 92, 92, 96, 96, 96, 96, 106, 106, 107, 107, 110, 110, 110, 110, 116, 116, 117, 117, 145, 145, 169, 169, 182, 182, 211, 211, 221, 221, 221, 221]}, "(0, 0, ζ)": {"ζ = 0": [-19, -19, 0, 0, 0, 31, 31, 41, 41, 42, 44, 44, 49, 54, 57, 57, 58, 69, 69, 73, 73, 78, 78, 79, 82, 87, 87, 98, 98, 98, 107, 107, 111, 111, 112, 112, 113, 113, 114, 117, 117, 134, 145, 147, 147, 168, 182, 186, 212, 217, 217, 217, 217, 231], "ζ = 1/4*": [-11, -11, 12, 12, 20, 29, 29, 37, 37, 42, 45, 45, 52, 52, 53, 54, 54, 70, 70, 70, 73, 73, 80, 80, 86, 86, 89, 99, 101, 101, 102, 107, 110, 110, 110, 113, 113, 113, 116, 116, 121, 133, 147, 147, 148, 165, 182, 185, 215, 217, 217, 217, 217, 228], "ζ = 1/2": [17, 17, 17, 17, 30, 30, 30, 30, 37, 37, 48, 48, 48, 48, 49, 49, 60, 60, 71, 71, 71, 71, 82, 82, 82, 82, 97, 97, 102, 102, 106, 106, 106, 106, 112, 112, 115, 115, 115, 115, 128, 128, 147, 147, 156, 156, 184, 184, 217, 217, 217, 217, 222, 222]}}, "density_of_states": {"bin_width_cm-1": 20, "percent_of_modes": [2, 13, 16, 11, 14, 21, 3, 6, 1, 4, 7, 4], "percent_imaginary": 0.3}, "mean_frequency_cm-1": null, "zero_point_energy_meV_per_atom": null, "vibrational_entropy_J_per_K_mol_atoms": null, "isochoric_heat_capacity_J_per_K_mol_atoms": null}, "ground_state": {"method": "r²SCAN+rVV10", "program": "our DFT code", "energy_above_hull_meV_per_atom": 0, "magnetic_order": "none"}, "notes_on_the_results": {"notes": ["There are imaginary modes at 1 of the 6 wavevectors that were calculated. The lowest calculated mode is 19i cm⁻¹ at Γ. It has 77% of its kinetic energy on Br and 23% on K. So the crystal would probably distort at 0 K, unless zero-point motion prevents it. Heat can make such a structure stable, which harmonic phonons can't show.", "The sums over the modes don't count as values, since they need every mode to be real. With every imaginary mode, which is 0.3% of all, taken as a real one of the same size, the sums over the zone give a mean frequency of 100 cm⁻¹, a zero-point energy of 18.6 meV per atom, and at 298 K an entropy of 48.2 and a heat capacity of 24.3 J/(K·mol of atoms). The lowest gap in the spectrum runs from 134 to 145 cm⁻¹."]}, "run_times": {"this_property": ["Our DFT code, r²SCAN+rVV10 single point (18 atoms, 64 k-points): 24 s on 4 vCPUs (AMD EPYC).", "Our DFT code, r²SCAN+rVV10 single point, 39 runs: from 14 s (18 atoms, 64 k-points) to 47 s (36 atoms, 32 k-points) on 16 vCPUs, summing to 21 min.", "Our DFT code, r²SCAN DFPT permittivity and Born charges with their ground state (18 atoms, 36 k-points, further k-points of its own for the field's response): 26 s on 16 vCPUs (AMD EPYC).", "phonopy, phonon spectrum and thermal properties from given force constants (18 atoms): 4 s on 4 vCPUs (Intel Xeon).", "phonopy, phonon density of states from given force constants (18 atoms): 2 s on 4 vCPUs (Intel Xeon).", "phonopy, phonon dispersion from given force constants (18 atoms): 1 s on 4 vCPUs (Intel Xeon).", "Together these used 5.7 vCPU-hours."]}}